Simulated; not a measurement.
{"formula": "Mg14NiBi", "space_group": "P-6m2", "property": "plasma frequency and Fermi velocity", "method": {"name": "r²SCAN", "program": "The DFT code and BoltzTraP2 26.3.1", "known_error": "In our tests on 28 metals, its plasma frequencies missed the measured ones by 13% in the median and were mostly too high, most of all in the magnets Fe and FeSn, at 1.7 and 2.6 times the measured."}, "notes": ["BoltzTraP2 interpolated the bands from 2254 irreducible k-points. The sums over the Fermi surface are at 300 K, without spin–orbit coupling. The plasma frequency is Drude's, unscreened. All electrons are taken to have one mean free path λ, which isn't calculated. Correlations that make electrons heavier are left out."], "caution": "The crystal's structure or ground state is in some doubt; see the notes after the results.", "structure": {"cell": {"a": 6.288, "c": 10.099}, "sites": [["Mg", "2g", 0, 0, 0.2527], ["Mg", "3j", 0.8368, 0.1632, 0], ["Mg", "3k", 0.832, 0.168, 0.5], ["Mg", "6n", 0.4965, 0.5035, 0.2316], ["Ni", "1c", "1/3", "2/3", 0], ["Bi", "1d", "1/3", "2/3", 0.5]], "relaxed_in": "r²SCAN", "starting_structure": "a calculated one from the Alexandria database"}, "values": {"plasma_frequency_eV": 4.27, "rms_fermi_velocity_1e5_m_per_s": 6.31, "resistivity_times_mean_free_path_1e-16_ohm_m2": 18.1, "lowest_plasma_frequency_eV": 4.21, "highest_plasma_frequency_eV": 4.38, "resistivity_times_mean_free_path_along_best_axis_1e-16_ohm_m2": 17.6, "resistivity_times_mean_free_path_along_worst_axis_1e-16_ohm_m2": 18.4}, "ground_state": {"method": "r²SCAN", "program": "dft", "energy_above_hull_meV_per_atom": 88, "magnetic_order": "none"}, "notes_on_the_results": {"notes": ["The plasma frequency is 4.21 eV in the ab plane and 4.38 along c, with a root mean square of 4.27. On their own k-mesh, these sums have 0.38 states per eV and atom at the Fermi level.", "The resistivity times λ is 18.4 × 10⁻¹⁶ Ω m² in the ab plane and 17.6 along c, with a harmonic mean of 18.1.", "The remaining notes are on the crystal's structure and ground state.", "Learned potentials relaxed some other structures of this formula and put them higher, and DFT didn't calculate them, so one may still be lower."]}, "run_times": {"this_property": ["r²SCAN single point with band energies, 12 runs (16 atoms, 196 k-points): from 9 s (bands at 30 k-points) to 1.8 min (bands at 850 k-points) on 16 vCPUs, summing to 9.1 min.", "BoltzTraP2, band interpolation and Boltzmann transport, 6 runs (16 atoms, 10 bands): from 5 s (30 irreducible k-points) to 46 s (2,254 irreducible k-points) on 4 vCPUs (Intel Xeon), summing to 80 s.", "Together these used 2.5 vCPU-hours."]}}